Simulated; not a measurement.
{"formula": "AgMn2PaO6", "space_group": "R3", "property": "effective masses", "method": {"name": "r²SCAN+U without spin–orbit coupling or phonons, as the bare bands' conductivity masses, averaged over each edge's carriers at 300 K", "program": "The DFT code and BoltzTraP2 26.3.1", "known_error": "We have no test on magnets or on f bands, whose masses depend strongly on the functional and the U."}, "notes": ["A carrier's mass is the harmonic mean over directions.", "The distance to the next band is the least at one k-point, among the states within 0.1 eV of the edge.", "A density-of-states mass is that of one band with both spins which would hold as many carriers.", "The moments are held in their order, which a real crystal may have lost at 300 K. Another order, even of nearly the same energy, can halve or double a heavy mass.", "These masses can depend strongly on the U, and with the same U two codes differed by a quarter in one of our tests. Real carriers in such a crystal may hop as small polarons, which are left out.", "In reality an actinide's 5f bands are much changed by spin–orbit coupling and by correlation, which are left out, so the figures for any edge that is made of them are only a rough guide.", "Coordinates of k are in the reciprocal axes of the conventional cell.", "The remaining notes are on the crystal's structure and ground state.", "Few compounds of Pa have been made, so a missing competing phase is likelier than usual.", "In our tests on oxides of divalent Mn or Ni, the gap in r²SCAN with a U was mostly too narrow, by up to 1.8 eV.", "r²SCAN+U can choose the wrong magnetic order, or give one to a crystal that really has none."], "caution": "Some of these results are doubtful; see the notes after them.", "values": {"electron_mass_mₑ": 2.1, "electron_masses_by_direction_mₑ": {"in the ab plane": 2.2, "along c": 1.8}, "electron_density_of_states_mass_mₑ": 4.1, "effective_density_of_conduction_states_at_300_K_per_cm3": 2.1e+20, "conduction_bottom_at": "near k = (0.4, −0.37, 0.77)", "distance_to_the_next_conduction_band_of_its_spin_eV": 0.55, "distance_to_the_conduction_bottom_of_the_other_spin_eV": 1.17, "hole_mass_mₑ": 0.87, "hole_masses_by_direction_mₑ": {"in the ab plane": 0.8, "along c": 1.1}, "hole_density_of_states_mass_mₑ": 1.7, "effective_density_of_valence_states_at_300_K_per_cm3": 5.5e+19, "valence_top_at": "zone-boundary point k = (0.5, 0, 0.5)", "distance_to_the_next_valence_band_of_its_spin_eV": 0.16, "distance_to_the_valence_top_of_the_other_spin_eV": 0.46}, "structure": {"cell": {"a": 5.424, "c": 14.366}, "sites": [["Ag", "3a", 0, 0, 0], ["Mn", "3a", 0, 0, 0.228], ["Mn", "3a", 0, 0, 0.7401], ["Pa", "3a", 0, 0, 0.5259], ["O", "9b", 0.0624, 0.3541, 0.815], ["O", "9b", 0.0894, 0.7528, 0.2984]], "relaxed_in": "r²SCAN+U (U = 1.7 eV on Mn)", "starting_structure": "a calculated one from the Alexandria database"}, "ground_state": {"method": "r²SCAN+U", "program": "dft", "energy_above_hull_meV_per_atom": 151, "magnetic_order": "ferromagnetic"}, "notes_on_the_results": {"notes": ["HSE06 puts the conduction bottom at zone-boundary point k = (0, 0.5, 1), so the electrons' masses may differ from these.", "The gap of these bands, 0.88 eV, is well under HSE06's, 1.59, but HSE06 can overstate the gaps of such compounds, so either may be the nearer."]}, "run_times": {"this_property": ["r²SCAN+U single point with band energies, 6 runs (10 atoms, 400 k-points, spin-polarised): from 25 s (bands at 74 k-points) to 75 s (bands at 320 k-points) on 16 vCPUs (Intel Xeon), summing to 4.7 min.", "BoltzTraP2, band interpolation and Boltzmann transport (10 atoms, 5 bands, 573 irreducible k-points): 10 s on 4 vCPUs (Intel Xeon).", "Together these used 75 vCPU-minutes."]}}